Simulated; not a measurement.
{"material": "amorphous Zn₀.₉Ga₀.₁O₁.₀₅ on 4H-SiC", "family": "amorphous insulators on GaN and silicon carbide", "design": {"channel": "4H-SiC", "host": "Zn", "guest": "Ga", "share": 0.1, "nitrogen": 0}, "what": "one cell of amorphous Zn₀.₉Ga₀.₁O₁.₀₅", "formula": "Ga6Zn58O67", "method": "Quenched from the melt with the learned potential PET-MAD, which also gave the vibrations, and relaxed with its cell in r²SCAN (our DFT code). The gap with vibrations is from one snapshot, so its difference from the gap at rest is noisy. A gap is at Γ. It passes over one filled level for every 20 anions, and up to as many empty ones that are spread over fewer than ten atoms. The optical permittivity is from r²SCAN in VASP.", "check_against_measurements": {"summary": "Barriers for holes were compared with 18 photoemission values from three groups, mostly of simple oxides on GaN. A change of insulator within one group's values was 0.63 eV off, against 1.03 eV for predicting no change, but among the metal oxides alone it was hardly better than predicting no change. Barriers for electrons failed the same check (1.6 eV off, no better than no change), and oxynitrides, the interface's own dipole and the other properties are unchecked.", "properties": {"barrier for holes": {"bar": "missed, with an error in a change of 0.63 eV, where 0.5 was allowed and predicting no change gives 1.03", "least_change_taken_as_resolved": "0.65 eV"}}, "failed": {"barrier for electrons": "an error in a change of 1.63 eV, against a bar of 0.50 and 1.60 for predicting no change"}}, "known_limit": "Against 12 measured cases on GaN and SiC, ten of this method's conduction edges were within about 0.8 eV, as often high as low. MgO's was about 3 eV too low, and that of an oxide of Al and Ti 1.5 eV too high. So a change in the barrier for electrons between insulators was no better than predicting none.", "caveats": ["By our own rule, a cell is partly crystallised if its cations' strongest Bragg peak is over half a perfect crystal's. Glassy ones have 0.15 to 0.4 of it, and some lie between.", "The hybrid's gaps of these glasses can miss those of real films by about 2 eV either way. Silica's is 9.9 eV against a measured 8.9 (Afanas'ev and Stesmans, 2000), and MgO's barriers on GaN are 2.3 eV for holes and 0.1 for electrons, against a measured 1.2 and 2.8 (Supardan and colleagues, 2019)."], "quench_ps": 15.3, "partly_crystallised": false, "density_g_cm3": 5.382, "optical_permittivity_zz": 3.865, "gap_ev": {"r2scan": 1.325, "hse06": 2.53, "dielectric_dependent_pbe0": 3.334, "dielectric_dependent_pbe0_with_vibrations": 3.149}, "cations": {"Ga": {"anions_around": 4.167, "median_bond_angstrom": 1.862}, "Zn": {"anions_around": 3.983, "median_bond_angstrom": 1.988}}, "largest_force_left_ev_angstrom": 0.033, "structure_from_learned_potential": {"lattice_angstrom": [[11.776, 0.0, 0.0], [0.0, 11.776, 0.0], [0.0, 0.0, 11.776]], "sites_fractional": [["Zn", 0.539, 0.1629, 0.255], ["Zn", 0.9202, 0.3757, 0.4122], ["Zn", 0.4399, 0.2661, 0.0346], ["Zn", 0.0829, 0.78, 0.9089], ["O", 0.8581, 0.1905, 0.1187], ["O", 0.102, 0.3055, 0.2265], ["Ga", 0.7735, 0.5678, 0.5272], ["O", 0.2009, 0.6793, 0.6866], ["O", 0.0383, 0.792, 0.3464], ["O", 0.6262, 0.5214, 0.4911], ["Zn", 0.0458, 0.9785, 0.0069], ["Zn", 0.7412, 0.7842, 0.3653], ["Zn", 0.9601, 0.1638, 0.8489], ["O", 0.9763, 0.785, 0.7794], ["Zn", 0.0054, 0.6397, 0.372], ["O", 0.5295, 0.309, 0.4684], ["Zn", 0.7877, 0.8354, 0.6027], ["Zn", 0.414, 0.1817, 0.7518], ["O", 0.1654, 0.9199, 0.8977], ["O", 0.2057, 0.997, 0.4025], ["Zn", 0.6381, 0.3926, 0.3787], ["Zn", 0.2896, 0.045, 0.5405], ["Zn", 0.5517, 0.3864, 0.6084], ["O", 0.5907, 0.323, 0.2273], ["Zn", 0.8107, 0.5514, 0.2459], ["Zn", 0.1984, 0.8283, 0.3953], ["Zn", 0.7637, 0.2552, 0.2289], ["O", 0.3084, 0.8465, 0.2647], ["O", 0.5214, 0.1305, 0.0827], ["O", 0.5603, 0.0848, 0.753], ["Zn", 0.9959, 0.1696, 0.5995], ["Zn", 0.0644, 0.4726, 0.1873], ["O", 0.2814, 0.2709, 0.0565], ["O", 0.301, 0.1857, 0.6387], ["Zn", 0.4823, 0.6064, 0.7091], ["O", 0.0674, 0.1499, 0.9786], ["O", 0.7071, 0.7553, 0.9451], ["O", 0.3637, 0.4765, 0.9999], ["O", 0.0453, 0.4093, 0.0162], ["Zn", 0.8087, 0.0148, 0.2304], ["O", 0.9456, 0.7739, 0.012], ["O", 0.0972, 0.8907, 0.1437], ["O", 0.6864, 0.5652, 0.1378], ["O", 0.864, 0.4433, 0.5556], ["O", 0.0116, 0.5319, 0.7303], ["Zn", 0.3302, 0.0237, 0.2866], ["Zn", 0.2597, 0.5859, 0.5558], ["Zn", 0.7292, 0.8066, 0.0982], ["O", 0.9522, 0.5988, 0.1747], ["O", 0.9576, 0.8712, 0.5745], ["Zn", 0.2296, 0.1206, 0.9938], ["Zn", 0.2869, 0.6142, 0.0133], ["Zn", 0.8135, 0.3168, 0.6584], ["O", 0.6708, 0.3575, 0.7076], ["Ga", 0.2238, 0.7954, 0.144], ["Ga", 0.2886, 0.5845, 0.2992], ["Zn", 0.9577, 0.915, 0.4243], ["O", 0.4864, 0.2641, 0.8774], ["O", 0.5415, 0.6216, 0.853], ["Zn", 0.0942, 0.0237, 0.263], ["O", 0.2852, 0.428, 0.3254], ["Zn", 0.8362, 0.8445, 0.8939], ["O", 0.2214, 0.9135, 0.6374], ["O", 0.2071, 0.6309, 0.1731], ["O", 0.627, 0.4292, 0.9507], ["Ga", 0.1531, 0.5654, 0.7858], ["Zn", 0.2857, 0.352, 0.677], ["O", 0.2068, 0.4199, 0.8077], ["O", 0.4995, 0.993, 0.2724], ["O", 0.0422, 0.0771, 0.7213], ["Zn", 0.4946, 0.9571, 0.6837], ["Zn", 0.5163, 0.6385, 0.4528], ["O", 0.8546, 0.5497, 0.8937], ["Zn", 0.9579, 0.6069, 0.009], ["Zn", 0.9628, 0.4218, 0.8645], ["O", 0.9075, 0.9954, 0.9199], ["O", 0.7715, 0.9251, 0.7401], ["O", 0.4342, 0.838, 0.7763], ["O", 0.9564, 0.3028, 0.7495], ["O", 0.5, 0.9287, 0.9726], ["Zn", 0.9381, 0.9511, 0.7329], ["Zn", 0.2125, 0.3959, 0.9699], ["O", 0.0318, 0.2848, 0.4957], ["Zn", 0.5521, 0.6371, 0.1774], ["O", 0.1342, 0.6245, 0.9301], ["Zn", 0.7276, 0.084, 0.732], ["Zn", 0.4692, 0.4532, 0.8759], ["O", 0.8253, 0.6398, 0.3936], ["Zn", 0.6232, 0.4145, 0.1054], ["Zn", 0.4009, 0.3361, 0.3859], ["Zn", 0.1946, 0.0237, 0.765], ["O", 0.0369, 0.4859, 0.3584], ["Zn", 0.3323, 0.793, 0.6551], ["O", 0.7764, 0.6755, 0.6389], ["O", 0.3142, 0.774, 0.0209], ["Zn", 0.1516, 0.3775, 0.4137], ["Ga", 0.5528, 0.9655, 0.1175], ["O", 0.3661, 0.2011, 0.2967], ["Zn", 0.5687, 0.9449, 0.4356], ["Zn", 0.9686, 0.7819, 0.1811], ["Zn", 0.4629, 0.8068, 0.2835], ["O", 0.4123, 0.6634, 0.5785], ["O", 0.7936, 0.3946, 0.3131], ["O", 0.3268, 0.0744, 0.8683], ["Zn", 0.55, 0.7857, 0.8943], ["Zn", 0.8891, 0.6411, 0.7532], ["Zn", 0.7714, 0.0932, 0.4605], ["O", 0.5796, 0.7789, 0.3983], ["Zn", 0.033, 0.4093, 0.6231], ["O", 0.7727, 0.1796, 0.8629], ["O", 0.9442, 0.038, 0.3244], ["O", 0.7104, 0.984, 0.0964], ["O", 0.4439, 0.9725, 0.533], ["O", 0.7355, 0.9276, 0.4703], ["Zn", 0.695, 0.5828, 0.9266], ["O", 0.2249, 0.6656, 0.4185], ["O", 0.8184, 0.8355, 0.2318], ["O", 0.1964, 0.4373, 0.566], ["Ga", 0.2416, 0.2399, 0.2066], ["O", 0.7041, 0.1259, 0.3184], ["O", 0.2161, 0.085, 0.1692], ["Zn", 0.6562, 0.2964, 0.8562], ["Zn", 0.7912, 0.0917, 1.0], ["Zn", 0.0062, 0.2566, 0.0912], ["O", 0.8217, 0.1531, 0.5991], ["O", 0.5646, 0.7987, 0.1507], ["Zn", 0.3374, 0.8978, 0.9123], ["Zn", 0.0889, 0.8032, 0.6499], ["O", 0.4309, 0.4425, 0.7066], ["O", 0.4431, 0.6169, 0.2952], ["Zn", 0.5132, 0.0828, 0.9152]]}, "structure_after_r2scan": {"lattice_angstrom": [[11.626, 0.146, -0.01], [0.146, 11.601, 0.092], [-0.01, 0.092, 12.086]], "sites_fractional": [["Zn", 0.5341, 0.168, 0.2453], ["Zn", 0.9271, 0.3687, 0.4149], ["Zn", 0.4328, 0.2903, 0.0284], ["Zn", 0.0884, 0.7655, 0.912], ["O", 0.8473, 0.2086, 0.1049], ["O", 0.0943, 0.3189, 0.2113], ["Ga", 0.7735, 0.5678, 0.528], ["O", 0.207, 0.6809, 0.685], ["O", 0.036, 0.7942, 0.3479], ["O", 0.6273, 0.5189, 0.4909], ["Zn", 0.047, 0.9767, 0.0057], ["Zn", 0.7436, 0.7856, 0.3624], ["Zn", 0.9549, 0.1646, 0.8491], ["O", 0.9795, 0.7837, 0.7834], ["Zn", 0.0033, 0.6434, 0.3855], ["O", 0.5336, 0.3037, 0.4718], ["Zn", 0.7867, 0.8389, 0.5995], ["Zn", 0.4084, 0.1787, 0.7535], ["O", 0.1652, 0.9111, 0.9016], ["O", 0.2058, 0.9983, 0.4041], ["Zn", 0.6402, 0.389, 0.381], ["Zn", 0.2873, 0.0452, 0.5406], ["Zn", 0.552, 0.3872, 0.6051], ["O", 0.5875, 0.3292, 0.2332], ["Zn", 0.8129, 0.5446, 0.2542], ["Zn", 0.198, 0.8298, 0.3935], ["Zn", 0.7653, 0.2521, 0.2297], ["O", 0.3037, 0.8453, 0.2624], ["O", 0.5104, 0.1418, 0.0807], ["O", 0.5586, 0.0857, 0.7569], ["Zn", 0.997, 0.171, 0.6075], ["Zn", 0.081, 0.4862, 0.211], ["O", 0.2703, 0.2744, 0.0529], ["O", 0.303, 0.1868, 0.6346], ["Zn", 0.4918, 0.6113, 0.7048], ["O", 0.0583, 0.1511, 0.9782], ["O", 0.7054, 0.7539, 0.9483], ["O", 0.378, 0.4636, 0.0015], ["O", 0.0311, 0.418, 0.9956], ["Zn", 0.7997, 0.0042, 0.2354], ["O", 0.9545, 0.7484, 0.0117], ["O", 0.0918, 0.8847, 0.1416], ["O", 0.6903, 0.5591, 0.1451], ["O", 0.8679, 0.441, 0.5547], ["O", 0.0177, 0.5355, 0.7295], ["Zn", 0.3238, 0.0265, 0.2862], ["Zn", 0.2694, 0.5908, 0.5577], ["Zn", 0.7236, 0.8056, 0.0969], ["O", 0.9521, 0.5904, 0.1797], ["O", 0.959, 0.8718, 0.5753], ["Zn", 0.2239, 0.1282, 0.9892], ["Zn", 0.3084, 0.6098, 0.0146], ["Zn", 0.809, 0.317, 0.6537], ["O", 0.6697, 0.3676, 0.7108], ["Ga", 0.223, 0.789, 0.145], ["Ga", 0.2937, 0.5842, 0.3054], ["Zn", 0.96, 0.9206, 0.4288], ["O", 0.4823, 0.2654, 0.8734], ["O", 0.5391, 0.6221, 0.8498], ["Zn", 0.0863, 0.0194, 0.2551], ["O", 0.2856, 0.4266, 0.334], ["Zn", 0.8444, 0.8307, 0.9038], ["O", 0.2207, 0.919, 0.641], ["O", 0.2098, 0.6219, 0.1776], ["O", 0.6286, 0.4243, 0.9547], ["Ga", 0.1638, 0.5619, 0.7809], ["Zn", 0.29, 0.3507, 0.676], ["O", 0.2178, 0.4133, 0.808], ["O", 0.4952, 0.9961, 0.2681], ["O", 0.0355, 0.0726, 0.7286], ["Zn", 0.4994, 0.959, 0.6835], ["Zn", 0.518, 0.6425, 0.4512], ["O", 0.85, 0.5506, 0.8852], ["Zn", 0.951, 0.5795, 0.0152], ["Zn", 0.9568, 0.4212, 0.848], ["O", 0.9021, 0.9842, 0.9282], ["O", 0.7666, 0.9229, 0.7356], ["O", 0.4349, 0.8428, 0.7793], ["O", 0.9561, 0.3006, 0.7397], ["O", 0.4974, 0.9354, 0.9734], ["Zn", 0.9321, 0.947, 0.7377], ["Zn", 0.2019, 0.404, 0.9665], ["O", 0.0425, 0.2794, 0.4992], ["Zn", 0.5567, 0.6374, 0.1831], ["O", 0.1649, 0.6155, 0.9231], ["Zn", 0.726, 0.0855, 0.7309], ["Zn", 0.4699, 0.4522, 0.8654], ["O", 0.8253, 0.6382, 0.3964], ["Zn", 0.6243, 0.4113, 0.1059], ["Zn", 0.4062, 0.3263, 0.3842], ["Zn", 0.1908, 0.0178, 0.7704], ["O", 0.0416, 0.4881, 0.3741], ["Zn", 0.3361, 0.7977, 0.6581], ["O", 0.7751, 0.676, 0.6359], ["O", 0.3222, 0.7706, 0.0302], ["Zn", 0.1619, 0.3791, 0.4307], ["Ga", 0.5462, 0.9712, 0.1158], ["O", 0.3581, 0.203, 0.291], ["Zn", 0.5671, 0.9475, 0.4344], ["Zn", 0.9686, 0.7697, 0.1776], ["Zn", 0.4622, 0.8115, 0.2813], ["O", 0.4203, 0.6727, 0.5778], ["O", 0.798, 0.3852, 0.3203], ["O", 0.3172, 0.0773, 0.8667], ["Zn", 0.5518, 0.7912, 0.8915], ["Zn", 0.8886, 0.6449, 0.7511], ["Zn", 0.7691, 0.0984, 0.4583], ["O", 0.5801, 0.7826, 0.3928], ["Zn", 0.0326, 0.415, 0.6203], ["O", 0.7752, 0.1766, 0.8599], ["O", 0.9387, 0.0378, 0.3201], ["O", 0.7058, 0.9886, 0.0993], ["O", 0.4472, 0.9729, 0.5364], ["O", 0.7385, 0.9282, 0.4648], ["Zn", 0.691, 0.5791, 0.9198], ["O", 0.2314, 0.6671, 0.4207], ["O", 0.8164, 0.828, 0.2258], ["O", 0.198, 0.445, 0.5739], ["Ga", 0.2331, 0.2424, 0.1998], ["O", 0.7012, 0.1242, 0.317], ["O", 0.207, 0.0862, 0.1686], ["Zn", 0.6568, 0.2975, 0.8544], ["Zn", 0.7912, 0.0922, 0.002], ["Zn", 0.9968, 0.2723, 0.081], ["O", 0.8185, 0.1539, 0.5948], ["O", 0.5608, 0.8004, 0.1494], ["Zn", 0.337, 0.8973, 0.9178], ["Zn", 0.0908, 0.8046, 0.6517], ["O", 0.4319, 0.4496, 0.7013], ["O", 0.4483, 0.6147, 0.2986], ["Zn", 0.5116, 0.0924, 0.9183]]}, "run_times": ["r²SCAN and HSE06 on the channel's crystal in our DFT code (8 atoms): 8 s on 16 vCPUs (Intel Xeon).", "melt, quench and vibrations of the glass with PET-MAD, 6 runs (131 atoms): 1,532 to 5,170 s each on 4 vCPUs (AMD EPYC, Intel Xeon).", "r²SCAN relaxation of the glass in our DFT code, 6 runs (131 atoms): 187 to 1,003 s each on 16 vCPUs (AMD EPYC, Intel Xeon).", "levels of the glass in our DFT code, once with HSE06 and twice with dielectric-dependent PBE0, 6 runs (131 atoms): 828 to 1,138 s each on 16 vCPUs (Intel Xeon).", "melt and quench of the insulator on the channel with PET-MAD, 10 runs (309 atoms): 700 to 1,623 s each on 16 vCPUs (AMD EPYC, Intel Xeon).", "r²SCAN relaxation of the stack in our DFT code, 10 runs (405 atoms): 390 to 910 s each on 16 vCPUs (AMD EPYC, Intel Xeon)."]}